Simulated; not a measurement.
{"property": "hyperfine couplings of a paramagnetic defect, as ESR and ENDOR would see them", "host": "monoclinic HfO₂", "formula": "HfO2", "defect": "Ca on a site of Hf next to Nb on a site of Hf", "symbol": "Ca_Hf–Nb_Hf", "charge": 0, "spin_S": "1/2", "method": "Every coupling is calculated by DFT, and not measured, in the plane-wave PAW program VASP 6.6.1 (a patched build), with the tensors as in Szász, Hornos, Marsman and Gali (Phys. Rev. B 88, 075202). Each is under its method's name: the screened hybrid HSE06; DD-PBE0, an unscreened hybrid with a share of 1/ε∞ = 0.22 of exact exchange (with ε∞ from r²SCAN in our DFT code); the meta-GGA r²SCAN; or the GGA PBEsol. With less exact exchange a trapped carrier tends to spread further. The cell has 144 sites, on r²SCAN's lattice from our DFT code, with the Γ point alone, a cutoff of 400 eV and the PAW files Ca_sv_GW, Hf_sv, Nb_sv and O. The starting structure and the spin came from an earlier search over sites, shapes and spins, in r²SCAN and HSE06 in our DFT code. HSE06 relaxed it at that spin, aiming at forces under 0.05 eV/Å. Each method was then made self-consistent at that one structure and spin, from HSE06's orbitals. The contact term includes VASP's perturbative term for the core's polarisation at Nb and O, which VASP finds with a GGA's potential in every method. It leaves out the frozen core's polarisation at Ca and Hf. No quadrupole coupling is given for Hf, as the field gradient there depends too much on the PAW file or on spin–orbit coupling. The calculation is scalar-relativistic, with no spin–orbit coupling, and so has no g shift and no orbital term. It has no vibrations either. Nuclear spins, moments and abundances are from EasySpin's table, after Stone (IAEA INDC(NDS)-0658 and 0650).", "lab_check": "For nuclei other than transition-metal guests' own, the method passed its check against 73 measured couplings of 45 centres: HSE06's median error in a coupling's size was 7%, with 65 within 30%. DD-PBE0's was 7%, r²SCAN's 10% and PBEsol's 19%. HSE06's median error in 16 measured quadrupole couplings' sizes was 8%, and 58 of 71 centres had the point group of their source's model. Signs weren't checked, and many of the measured values were read from abstracts or from others' tables. Another 8 measured centres have no finished calculation.", "known_error": "In tests in HSE06 on a few centres, the largest coupling of the atom with the most spin changed by up to 7% in a cell twice as large (5 centres, in SiC, AlN, Si₃N₄ and HfO₂), by up to 3% with a higher cutoff and finer grids (9 centres), and by under 1% when relaxed further (10). In the first two of those tests, weaker couplings changed by up to 11% and 6%. All of those were at the Γ point. For five more centres in smaller cells of InGaZnO₄, In₂O₃ and ZnO, three of them at a mean-value point, the higher cutoff and finer grids changed none by over 4%. In narrower gaps the spin reaches further, and the errors are larger: for Se⁺ in Si, in PBEsol, 512 sites on a mesh changed the nearest Si's coupling by about 20%, and a weaker one by over a factor of two. Each PAW file was tested on a few small radicals or free ions, against all-electron X2C in PySCF in the same functional, with the coupling's operator by our own code. Each isotope below has VASP's error in a for the worst test with s-like spin, and for the worst with pure p or d spin, whose a comes from polarisation alone, where there was such a test. Those errors are percentages of the all-electron HSE06 value, and a positive one lies on the side away from zero. With p or d spin, much of r²SCAN's and PBEsol's difference from HSE06 in a is this error in the core's treatment, so b and the atoms' spins compare the functionals more fairly. The field gradients weren't tested in that way. Quadrupole couplings of B, Zn, Ga, Ge and In may be somewhat off. Searching 61 defects again, with three times the random moves, found a lower state at 7 of their 183 stable charges (4%).", "definitions": "Couplings are for H = S·A·I, with the state's whole spin S, and include the sign of the isotope's magnetic moment. The isotropic part a is the contact term. The axial part b is half of the dipolar principal value of largest size, so an axial tensor has a + 2b along its axis and a − b across it. At g = 2, 28.0 MHz splits a line by 1 mT. Vzz is the electric field gradient's principal value of largest size, and η is |Vxx − Vyy|/|Vzz|. In the methods other than HSE06, b and Vzz are from the principal values whose axes lie nearest to HSE06's. An atom's spin is the net spin, in electrons, of all the space that is nearer to it than to any other atom, so a vacancy's is shared among its neighbours. The parts by angular momentum are those within its PAW sphere, which misses much of a diffuse orbital and can take in some of a neighbour's. Places are in Å from the defect's middle. They and the axes are in the Cartesian frame of the primitive cell below. A small v is a vacancy.", "notes": ["In the search this charge was never the lowest, at any Fermi level in the gap, so it would be seen only out of equilibrium, as after light or irradiation."], "structure_in_HSE06": {"in_words": "One Ca lies on a 7-fold site of Hf, with 7 O at 2.21 to 2.40 Å. One Nb lies on a 7-fold site of Hf, with 7 O at 1.86 to 2.32 Å. Those two atoms are 3.28 Å apart.", "atoms_as_element_x_y_z_spin": ["Ca -1.22 0.18 -1.08 0.00", "Nb 1.22 -0.18 1.08 0.00", "O -0.28 0.92 0.98 0.00", "O 0.14 -1.62 1.76 0.00", "O 0.76 -0.74 -0.72 0.01", "O 1.96 1.27 2.45 0.00", "O 2.93 -1.25 0.17 0.00", "O 2.38 -1.18 2.70 0.00", "O -1.92 -1.30 -2.61 0.00", "O 0.04 1.94 -1.76 0.84", "O -2.36 -1.37 0.16 0.00", "O -2.79 1.47 0.00 0.00", "O 2.40 1.43 -0.11 0.00", "O -2.33 1.40 -2.81 0.00"]}, "spin_on_all_atoms_by_element": {"HSE06": {"Ca": 0.0, "Hf": -0.03, "Nb": 0.0, "O": 1.03}, "DD-PBE0": {"Ca": 0.0, "Hf": -0.03, "Nb": 0.0, "O": 1.03}, "r²SCAN": {"Ca": 0.0, "Hf": -0.04, "Nb": 0.0, "O": 1.04}, "PBEsol": {"Ca": 0.0, "Hf": -0.04, "Nb": 0.0, "O": 1.04}}, "isotopes": {"⁴³Ca": {"I": "7/2", "γ/2π_MHz/T": -2.869, "Q_barn": -0.0408, "natural_abundance_percent": 0.135, "tests_on_radicals": {"with s-like spin": {"all_electron_a_in_HSE06_MHz": -299, "VASP's_error_percent": {"HSE06": 2, "r²SCAN": 3, "PBEsol": 3}}, "VASP's_error_in_b_in_HSE06_percent": -3}}, "⁹³Nb": {"I": "9/2", "γ/2π_MHz/T": 10.452, "Q_barn": -0.32, "natural_abundance_percent": 100.0, "tests_on_radicals": {"with pure d spin": {"all_electron_a_in_HSE06_MHz": -672, "VASP's_error_percent": {"HSE06": -18, "r²SCAN": -32, "PBEsol": -20}}}}, "¹⁷O": {"I": "5/2", "γ/2π_MHz/T": -5.774, "Q_barn": -0.0256, "natural_abundance_percent": 0.038, "tests_on_radicals": {"with s-like spin": {"all_electron_a_in_HSE06_MHz": -275, "VASP's_error_percent": {"HSE06": 3, "r²SCAN": 15, "PBEsol": 6}}, "with pure p spin": {"all_electron_a_in_HSE06_MHz": -58.8, "VASP's_error_percent": {"HSE06": 5, "r²SCAN": 69, "PBEsol": 19}}, "VASP's_error_in_b_in_HSE06_percent": 2}}, "¹⁷⁷Hf": {"I": "7/2", "γ/2π_MHz/T": 1.728, "Q_barn": 3.37, "natural_abundance_percent": 18.6, "tests_on_radicals": {"with pure d spin": "none", "with s-like spin": {"all_electron_a_in_HSE06_MHz": 511, "VASP's_error_percent": {"HSE06": 10, "r²SCAN": 10, "PBEsol": 12}}, "VASP's_error_in_b_in_HSE06_percent": -7}}}, "about_the_shells": "No symmetry was imposed on the runs. The approximate point group has those of the crystal's operations that keep the nearby atoms within 0.07 Å (0.2 Å in a flexible network, if its bonds match), and the main spins and their couplings within 15%, in HSE06 or on a mesh if one was run. Spins and tensors are averaged over it, since the supercell and its k-point often have less symmetry than the defect. Where they split like nuclei by more than that, the group found is too low. A shell is the nuclei of one element that lie about as far from the defect's middle and whose principal values match within about 5% of the largest, by symmetry or by chance. Its values are their mean, and its place, neighbours and axis are those of one of them. Only the defect's own atoms, those with the most spin and the most strongly coupled are given, and none that lies nearly as close to the defect's image in the next cell. The values are for one frozen structure, whose spin can be gathered on fewer atoms than ESR finds. A real centre that hops or tunnels between like distortions shows their average, and one on another of the host's sites may differ.", "approximate_point_group": "C1", "shells": [{"nucleus": "⁴³Ca", "count": 1, "role": "the defect's own", "place_Å": "-1.22 0.18 -1.08", "from_the_nearest_atom_with_the_most_spin_Å": 2.27, "neighbours": "7 O at 2.21 to 2.40 Å", "spin_on_each_atom": {"HSE06": -0.001, "DD-PBE0": 0.0, "r²SCAN": -0.001, "PBEsol": -0.001}, "spin_in_its_sphere_in_HSE06": {"d": -0.001}, "isotropic_a_MHz": {"HSE06": 1.03, "DD-PBE0": 0.96, "r²SCAN": 1.19, "PBEsol": 0.8}, "axial_b_MHz": {"HSE06": -0.49, "DD-PBE0": -0.49, "r²SCAN": -0.48, "PBEsol": -0.41}, "principal_values_in_HSE06_MHz": [1.55, 1.49, 0.05], "axis_of_b_in_HSE06": "0.62 0.55 -0.57", "quadrupole_coupling_eQVzz/h_MHz": {"HSE06": -1.75, "DD-PBE0": -1.74, "r²SCAN": -1.7, "PBEsol": -1.52}, "η_in_HSE06": 0.28}, {"nucleus": "⁹³Nb", "count": 1, "role": "the defect's own", "place_Å": "1.22 -0.18 1.08", "from_the_nearest_atom_with_the_most_spin_Å": 3.73, "neighbours": "7 O at 1.86 to 2.32 Å", "spin_on_each_atom": {"HSE06": -0.001, "DD-PBE0": -0.001, "r²SCAN": -0.002, "PBEsol": -0.002}, "spin_in_its_sphere_in_HSE06": {"d": -0.001}, "isotropic_a_MHz": {"HSE06": -0.81, "DD-PBE0": -0.9, "r²SCAN": -1.63, "PBEsol": -2.87}, "core's_part_of_a_in_HSE06_MHz": 0.04, "axial_b_MHz": {"HSE06": -0.23, "DD-PBE0": -0.23, "r²SCAN": -0.26, "PBEsol": -0.28}, "principal_values_in_HSE06_MHz": [-1.27, -0.7, -0.45], "axis_of_b_in_HSE06": "0.90 0.20 -0.38", "quadrupole_coupling_eQVzz/h_MHz": {"HSE06": -74.0, "DD-PBE0": -73.8, "r²SCAN": -71.8, "PBEsol": -70.7}, "η_in_HSE06": 0.46}, {"nucleus": "¹⁷O", "count": 1, "role": "the one with the most spin in HSE06", "place_Å": "0.04 1.94 -1.76", "neighbours": "2 Hf at 2.09 to 2.21 Å and 1 Ca at 2.27 Å", "spin_on_each_atom": {"HSE06": 0.843, "DD-PBE0": 0.827, "r²SCAN": 0.74, "PBEsol": 0.549}, "spin_in_its_sphere_in_HSE06": {"s": 0.011, "p": 0.667}, "isotropic_a_MHz": {"HSE06": -42.9, "DD-PBE0": -40.6, "r²SCAN": -85.0, "PBEsol": -19.9}, "core's_part_of_a_in_HSE06_MHz": 105, "axial_b_MHz": {"HSE06": -124, "DD-PBE0": -122, "r²SCAN": -110, "PBEsol": -79.6}, "principal_values_in_HSE06_MHz": [-291, 81.6, 80.5], "axis_of_b_in_HSE06": "-0.42 0.80 0.42", "quadrupole_coupling_eQVzz/h_MHz": {"HSE06": -15.1, "DD-PBE0": -14.8, "r²SCAN": -13.2, "PBEsol": -9.08}, "η_in_HSE06": 0.13}, {"nucleus": "¹⁷O", "count": 1, "place_Å": "0.54 4.32 -0.81", "from_the_nearest_atom_with_the_most_spin_Å": 2.61, "neighbours": "3 Hf at 2.04 to 2.16 Å", "spin_on_each_atom": {"HSE06": 0.088, "DD-PBE0": 0.095, "r²SCAN": 0.118, "PBEsol": 0.134}, "spin_in_its_sphere_in_HSE06": {"s": 0.003, "p": 0.079}, "isotropic_a_MHz": {"HSE06": -15.8, "DD-PBE0": -15.2, "r²SCAN": -21.2, "PBEsol": -9.49}, "core's_part_of_a_in_HSE06_MHz": 12.9, "axial_b_MHz": {"HSE06": -15.3, "DD-PBE0": -16.3, "r²SCAN": -19.7, "PBEsol": -20.8}, "principal_values_in_HSE06_MHz": [-46.3, -0.73, -0.21], "axis_of_b_in_HSE06": "0.43 0.90 0.06", "quadrupole_coupling_eQVzz/h_MHz": {"HSE06": -1.57, "DD-PBE0": -1.67, "r²SCAN": -1.97, "PBEsol": -2.04}, "η_in_HSE06": 0.51}, {"nucleus": "¹⁷⁷Hf", "count": 1, "place_Å": "1.87 2.94 -1.53", "from_the_nearest_atom_with_the_most_spin_Å": 2.09, "neighbours": "7 O at 2.04 to 2.20 Å", "spin_on_each_atom": {"HSE06": -0.017, "DD-PBE0": -0.017, "r²SCAN": -0.018, "PBEsol": -0.014}, "spin_in_its_sphere_in_HSE06": {"s": -0.001, "p": -0.001, "d": -0.018}, "isotropic_a_MHz": {"HSE06": -21.7, "DD-PBE0": -21.3, "r²SCAN": -21.6, "PBEsol": -16.5}, "axial_b_MHz": {"HSE06": -0.8, "DD-PBE0": -0.77, "r²SCAN": -0.72, "PBEsol": -0.44}, "principal_values_in_HSE06_MHz": [-23.3, -21.6, -20.2]}, {"nucleus": "¹⁷O", "count": 1, "place_Å": "0.43 0.94 -4.35", "from_the_nearest_atom_with_the_most_spin_Å": 2.79, "neighbours": "3 Hf at 2.04 to 2.19 Å", "spin_on_each_atom": {"HSE06": 0.038, "DD-PBE0": 0.04, "r²SCAN": 0.053, "PBEsol": 0.065}, "spin_in_its_sphere_in_HSE06": {"s": 0.001, "p": 0.035}, "isotropic_a_MHz": {"HSE06": -7.79, "DD-PBE0": -7.53, "r²SCAN": -10.4, "PBEsol": -5.26}, "core's_part_of_a_in_HSE06_MHz": 5.66, "axial_b_MHz": {"HSE06": -6.84, "DD-PBE0": -7.21, "r²SCAN": -9.17, "PBEsol": -10.3}, "principal_values_in_HSE06_MHz": [-21.5, -1.15, -0.74], "axis_of_b_in_HSE06": "-0.20 -0.05 0.98", "quadrupole_coupling_eQVzz/h_MHz": {"HSE06": 1.38, "DD-PBE0": 1.36, "r²SCAN": 1.3, "PBEsol": 1.16}, "η_in_HSE06": 0.98}, {"nucleus": "¹⁷⁷Hf", "count": 1, "place_Å": "-0.77 2.49 -3.75", "from_the_nearest_atom_with_the_most_spin_Å": 2.21, "neighbours": "7 O at 2.04 to 2.22 Å", "spin_on_each_atom": {"HSE06": -0.011, "DD-PBE0": -0.011, "r²SCAN": -0.012, "PBEsol": -0.009}, "spin_in_its_sphere_in_HSE06": {"p": -0.001, "d": -0.011}, "isotropic_a_MHz": {"HSE06": -15.2, "DD-PBE0": -14.9, "r²SCAN": -15.1, "PBEsol": -12.2}, "axial_b_MHz": {"HSE06": -0.67, "DD-PBE0": -0.65, "r²SCAN": -0.63, "PBEsol": -0.4}, "principal_values_in_HSE06_MHz": [-16.6, -15.0, -14.1], "axis_of_b_in_HSE06": "0.36 -0.46 0.82"}, {"nucleus": "¹⁷⁷Hf", "count": 1, "place_Å": "-1.17 5.46 -1.08", "from_the_nearest_atom_with_the_most_spin_Å": 3.79, "neighbours": "7 O at 2.04 to 2.25 Å", "spin_on_each_atom": {"HSE06": -0.001, "DD-PBE0": -0.001, "r²SCAN": -0.001, "PBEsol": -0.002}, "spin_in_its_sphere_in_HSE06": {"d": -0.001}, "isotropic_a_MHz": {"HSE06": -3.02, "DD-PBE0": -3.15, "r²SCAN": -4.24, "PBEsol": -4.27}, "axial_b_MHz": {"HSE06": 0.05, "DD-PBE0": 0.05, "r²SCAN": 0.04, "PBEsol": 0.01}, "principal_values_in_HSE06_MHz": [-3.11, -3.02, -2.91]}], "agreement_between_methods": {"about": "Each is against HSE06. The overlap is 1 − Σ|s − s′|/Σ(|s| + |s′|) over all atoms, and is 1 where their spins are the same. The counts and the mean are over the shells above that have a principal value of 5 MHz or more in HSE06, and the mean is of the changes' sizes, in the principal value whose axis lies nearest to that of HSE06's largest. DD-PBE0 has nearly HSE06's share of exact exchange in this host, so their agreement is little test.", "DD-PBE0": {"overlap_of_the_atoms'_spins": 0.98, "shells_with_the_same_sign_of_a": "5 of 5", "same_strongest_shell": true, "mean_change_in_the_largest_principal_value_percent": 2}, "r²SCAN": {"overlap_of_the_atoms'_spins": 0.9, "shells_with_the_same_sign_of_a": "5 of 5", "same_strongest_shell": true, "mean_change_in_the_largest_principal_value_percent": 14}, "PBEsol": {"overlap_of_the_atoms'_spins": 0.71, "shells_with_the_same_sign_of_a": "5 of 5", "same_strongest_shell": true, "mean_change_in_the_largest_principal_value_percent": 23}}, "host_crystal": {"space_group": "P2_1/c", "primitive_cell_Å": ["5.1136 0.0000 -0.0068", "0.0000 5.1816 0.0000", "-0.8647 0.0000 5.2237"], "supercell_matrix": [[-1, 2, -1], [1, 2, 1], [2, -1, -1]], "nearest_image_Å": 12.4}, "run_times": ["a rough start in PBEsol or PBEsol+U, an HSE06 relaxation, and the couplings in HSE06 and then in the three other methods, in VASP (144 atoms): 8,944 s on 16 vCPUs (AMD EPYC)."]}